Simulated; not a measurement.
{"formula": "Cu2CoGeSe4", "space_group": "I-4", "property": "refractive index and optical absorption", "method": {"name": "r²SCAN by independent particles, moved to HSE06's gap, without excitons, local fields, phonons or spin–orbit coupling", "program": "dft", "known_error": "We have no test on magnets, and in our tests on 54 other crystals with direct gaps over 1.2 eV, it missed the refractive index measured below the gap by 3% on average."}, "notes": ["HSE06 can open a false gap in a magnetic chalcogenide, pnictide or intermetallic compound of V, Cr, Fe, Co or Ni that is really a metal, or make a real gap far too wide: in one of our tests three times the measured one.", "The onsets share the error of HSE06's gap. In our tests on 44 magnetic insulators of 3d metals, HSE06 missed the measured gap, mostly an edge of absorption, by 0.7 eV on average, and was usually too wide.", "The remaining notes are on the crystal's structure and ground state.", "r²SCAN can choose the wrong magnetic order, or give one to a crystal that really has none."], "caution": "Some of these results are doubtful; see the notes after them.", "structure": {"cell": {"a": 5.55, "c": 11.062}, "sites": [["Cu", "2a", 0, 0, 0], ["Cu", "2c", 0, 0.5, 0.25], ["Co", "2b", 0, 0, 0.5], ["Ge", "2d", 0, 0.5, 0.75], ["Se", "8g", 0.2492, 0.2502, 0.3769]], "relaxed_in": "r²SCAN", "starting_structure": "a calculated one from the Materials Project"}, "values": {"refractive_index_at_long_wavelengths": 3.3, "electronic_permittivity": 10.9, "refractive_index_at_589_nm": 3.99, "refractive_index_at_589_nm_by_polarisation": {"across c": 4.09, "along c": 3.79}, "birefringence_at_long_wavelengths": 0.044, "birefringence_at_589_nm": 0.672, "abbe_number": null, "onset_of_direct_absorption_at_1_per_μm_eV": 1.48, "onset_above_band_gap_eV": 0.19, "onset_of_direct_absorption_at_10_per_μm_eV": 1.7, "direct_absorption_at_589_nm_per_μm": 40, "efficiency_of_an_ideal_solar_cell_0.5_μm_thick_by_direct_absorption_percent": 27.0}, "ground_state": {"method": "r²SCAN", "program": "dft", "energy_above_hull_meV_per_atom": 2, "magnetic_order": "antiferromagnetic"}, "notes_on_the_results": {"notes": ["Every transition is moved up by 0.74 eV, which makes the least direct gap 1.46 eV, as in HSE06. The band gap in HSE06 is 1.29 eV, and without phonons nothing is absorbed between the two.", "The transition across r²SCAN's least direct gap is weak: its Kane energy 2|p|²/m is 0.29 eV, as a mean over polarisations (0.09 across c and 0.70 along c). No transition at that point up to 3.0 eV higher has a mean Kane energy of 1 eV.", "Some polarisation reaches 1 per μm at 1.46 eV, and at 1.59 eV all of them do, a spread of 0.13 eV. By axis, it is first reached at 1.52 eV across c and 1.47 eV along c.", "Up to 8 eV, the mean ε₂, smoothed by 0.1 eV, has peaks of 15 at 2.1 eV and 8.0 at 5.2 eV.", "Light of 589 nm lies above the direct gap, so the index there is the real part of a complex one, which we haven't tested and which can change fast with the wavelength. The mean index doesn't rise from 656 nm to 486, where it is 4.35 and 3.06, so it has no Abbe number.", "Sunlight (AM1.5G) offers 36.1 mA/cm² above the band gap of 1.29 eV, of which a film 500 nm thick on a mirror, with no reflection at its front, absorbs 29.6 by direct transitions. With only the radiative loss of a perfect absorber with that gap, a film's efficiency would be 27.0%. That is as uncertain as the absorption near the edge.", "The shift exceeds the gap that it corrects, so the strength of the absorption near the edge is uncertain. Where that absorption is strong, the index is uncertain too, even at long wavelengths. In a magnet one shift for all transitions is crude, and those within an ion's own shell, which colour many such crystals, are missing. Its magnetic order, with its orbitals, has less symmetry than the given structure, and so adds to any difference between polarisations. Domains, or warmth, would average that part out.", "The order of its spins splits polarisations that the given structure makes alike, so the spread of the onsets is unsure, and the birefringence may owe something to that order.", "The remaining notes are on the crystal's structure and ground state.", "Without a U, the gap in r²SCAN of a compound with moments on an open d shell can be several times too narrow."]}, "run_times": {"this_property": ["HSE06 single point with band energies (16 atoms, 24 k-points, bands at 6 k-points, spin-polarised): 86 s on 16 vCPUs (AMD EPYC).", "r²SCAN single point with independent-particle optics (16 atoms, 126 k-points, 208 bands, k·p interpolation between the k-points, spin-polarised): 4.6 min on 16 vCPUs (Intel Xeon).", "r²SCAN single point with independent-particle optics (16 atoms, 126 k-points, 1 k-point for the optics, 33 empty bands, spin-polarised): 3.9 min on 16 vCPUs (AMD EPYC).", "Together these used 2.6 vCPU-hours."]}}